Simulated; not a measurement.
{"formula": "K3LaCe2Se6", "space_group": "C2/m", "property": "band gap", "method": {"name": "HSE06, without phonons or spin–orbit coupling", "program": "dft", "known_error": "We have no test on such magnets, and in our tests on 44 magnetic insulators of 3d metals HSE06 missed the measured gap by 0.7 eV on average."}, "notes": ["Coordinates of k are in the reciprocal axes of the conventional cell.", "The remaining notes are on the crystal's structure and ground state.", "r²SCAN leaves the 4f electron of trivalent Ce at the Fermi level, which can make an insulator a metal. A partly filled 4f shell has several states in r²SCAN, and a calculation can end in one that is up to 0.1 eV per atom above the lowest.", "r²SCAN+rVV10 can choose the wrong magnetic order, or give one to a crystal that really has none."], "caution": "The crystal's structure or ground state is in some doubt; see the notes after the results.", "structure": {"cell": {"a": 7.592, "b": 13.15, "c": 7.953, "beta": 108.56}, "sites": [["K", "2a", 0, 0, 0], ["K", "4g", 0, 0.3335, 0], ["La", "2d", 0, 0.5, 0.5], ["Ce", "4h", 0, 0.1666, 0.5], ["Se", "4i", 0.2357, 0, 0.7145], ["Se", "8j", 0.2394, 0.332, 0.7144]], "relaxed_in": "r²SCAN+rVV10", "starting_structure": "a calculated one from the Alexandria database"}, "values": {"band_gap_eV": 3.01, "gap_type": "indirect", "valence_top_at": "Γ", "conduction_bottom_at": "zone-boundary point k = (0, 1, 0)", "least_direct_gap_eV": 3.21, "least_direct_gap_at": "zone-boundary point k = (0, 1, 0)"}, "ground_state": {"method": "r²SCAN+rVV10", "program": "dft", "energy_above_hull_meV_per_atom": 0, "band_gap_eV": 1.06, "magnetic_order": "antiferromagnetic", "kind_of_order_is_decided_in_this_method": false}, "notes_on_the_results": {"notes": ["The remaining notes are on the crystal's structure and ground state.", "The magnetic order is undecided, since the lowest states are too close to rank with confidence.", "The gap depends on the order: in r²SCAN+rVV10 and on the same k-points, another state, with a net moment of 2.0 μB per formula unit, has a gap that is 0.11 eV narrower."]}, "run_times": {"this_property": ["HSE06 single point with band energies, with its SCF unconverged (12 atoms, 3×3×3 k-mesh, bands at 7 k-points, spin-polarised): 1.7 min on 16 vCPUs (Intel Xeon).", "HSE06 single point with band energies (12 atoms, 3×3×3 k-mesh, bands at 7 k-points, spin-polarised): 5.9 min on 16 vCPUs (AMD EPYC).", "Together these used 2.0 vCPU-hours."]}}